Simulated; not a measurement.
{"formula": "Zr5Sn3Se", "space_group": "P6_3/mcm", "property": "Raman spectrum", "method": {"name": "harmonic modes at Γ, from force constants by perturbation theory in r²SCAN", "program": "The DFT code, with our own scripts for the modes and their symmetries", "known_error": "In our tests on 8 metals, half of 23 measured Raman lines were met within 2.1%, but three were 13 to 15% off."}, "notes": ["The lines' areas aren't calculated.", "The k-points can move a metal's low modes far: in our tests a denser mesh raised one by half in one metal, and made a large imaginary one real in another.", "The values leave out spin–orbit coupling."], "caution": "Some of these results are doubtful; see the notes after them.", "values": {"lines_allowed_by_symmetry": 10, "strongest_line_cm-1": null, "strongest_line_percent_of_area": null, "strongest_line_efficiency_1e-9_per_cm_per_sr": null, "total_efficiency_1e-9_per_cm_per_sr": null, "lines": [{"frequency_cm-1": 85, "symmetry": "E1g", "kinetic_energy_and_motion": "Sn 70%, Zr 30%"}, {"frequency_cm-1": 98, "symmetry": "E2g", "kinetic_energy_and_motion": "Sn 53%, Zr 47%"}, {"frequency_cm-1": 133, "symmetry": "A1g", "kinetic_energy_and_motion": "Sn 74%, Zr 26%"}, {"frequency_cm-1": 135, "symmetry": "E2g", "kinetic_energy_and_motion": "Sn 58%, Zr 42%"}, {"frequency_cm-1": 138, "symmetry": "E1g", "kinetic_energy_and_motion": "Zr 91%"}, {"frequency_cm-1": 164, "symmetry": "E2g", "kinetic_energy_and_motion": "Zr 93%"}, {"frequency_cm-1": 180, "symmetry": "E2g", "kinetic_energy_and_motion": "Zr 58%, Sn 42%"}, {"frequency_cm-1": 194, "symmetry": "E1g", "kinetic_energy_and_motion": "Zr 79%, Sn 21%"}, {"frequency_cm-1": 204, "symmetry": "E2g", "kinetic_energy_and_motion": "Zr 61%, Sn 39%"}, {"frequency_cm-1": 217, "symmetry": "A1g", "kinetic_energy_and_motion": "Zr 74%, Sn 26%"}], "optical_modes_by_where_symmetry_allows_them": {"Raman": "2A1g + 3E1g + 5E2g", "infrared": "3A2u + 5E1u", "neither Raman nor infrared": "3A2g + B1g + 4B1u + 2B2g + 2B2u + 4E2u"}}, "structure": {"cell": {"a": 8.62, "c": 6.056}, "sites": [["Zr", "4d", "1/3", "2/3", 0], ["Zr", "6g", 0.2626, 0, 0.25], ["Sn", "6g", 0.6038, 0, 0.25], ["Se", "2b", 0, 0, 0]], "relaxed_in": "r²SCAN", "starting_structure": "a calculated one from the Materials Project"}, "ground_state": {"method": "r²SCAN", "program": "dft", "energy_above_hull_meV_per_atom": 0, "magnetic_order": "none"}, "notes_on_the_results": {"notes": ["In r²SCAN the crystal has no gap, so any laser would be in resonance.", "A separate calculation of its harmonic spectrum, by frozen waves, found no imaginary mode at its own wavevectors."]}, "run_times": {"this_property": ["r²SCAN DFPT Γ-point phonons with their ground state (18 atoms, 288 k-points): 29 min on 16 vCPUs (AMD EPYC)."]}}